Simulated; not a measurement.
{"formula": "Ba2ZnTeO6", "space_group": "R-3m", "property": "point defect", "of": {"defect": "Ba vacancy", "site": ["Ba", "6c", 0, 0, 0.2812]}, "method": {"name": "HSE06 supercell at one k-point, with the atoms held where r²SCAN left them after a search in PBEsol, and corrected for its size", "program": "VASP 6.6.1, with our DFT code for the band gap and the permittivities, and pydefect 0.10.1 for the correction", "known_error": "This sort of defect wasn't checked systematically, but donors' levels deeper than 0.1 eV were 0.3 eV from measured ones on average, and anion vacancies' 0.5 eV; it binds localised holes less deeply than our study in r²SCAN, by up to 2 eV in the widest gaps."}, "notes": ["At a charge of 0 or above, the vacancy's holes can bond the anions around it in many ways. So further starting structures brought those anions together, or moved one towards the empty site. The most promising new structures, if any, were also relaxed in r²SCAN, and count where it finds them clearly lower. A still lower one isn't ruled out.", "Only the nearest neighbours are listed, so longer bonds may be left out.", "The remaining notes are on the crystal's structure and ground state.", "The gap in r²SCAN is typically 20 to 30% too narrow, by our tests."], "caution": "Some of these results are doubtful; see the notes after them.", "structure": {"cell": {"a": 5.835, "c": 28.715}, "sites": [["Ba", "6c", 0, 0, 0.1276], ["Ba", "6c", 0, 0, 0.2812], ["Zn", "6c", 0, 0, 0.4032], ["Te", "3a", 0, 0, 0], ["Te", "3b", 0, 0, 0.5], ["O", "18h", 0.1531, 0.8469, 0.4598], ["O", "18h", 0.1553, 0.8447, 0.0391]], "relaxed_in": "r²SCAN", "starting_structure": "a calculated one from the Materials Cloud three-dimensional crystals database, as copied in the data set Massive Atomic Diversity"}, "values": {"host_band_gap_eV": 3.84, "stable_charges": null, "transition_levels": [{"charges": "+1/-2", "above_valence_band_eV": null, "below_conduction_band_eV": null}]}, "ground_state": {"method": "r²SCAN", "program": "our DFT code", "energy_above_hull_meV_per_atom": 0, "magnetic_order": "none"}, "notes_on_the_results": {"notes": ["The perfect crystal gains by a distortion that a defect or a carrier set off in another calculation, so it is probably unstable at 0 K, and these numbers are for the undistorted form.", "Charges from +2 to −2 were calculated, in a supercell of 60 atoms whose images lie 10.1 Å apart. There, at one mean-value k-point, away from Γ, VASP relaxed 33 defect structures with PBEsol, and then, with r²SCAN, the best at each charge that the defect held. A relaxation stops, often at its first step in the second functional, once it is predicted to gain under 4 meV more in the first or 8 meV in the second, and that gain is counted. One that runs out of steps may have up to 50 meV left. The size correction (after Kumagai and Oba) uses a static permittivity of 17 to 23 by axis. Of two sites it is on the one that is lowest at a charge of −2, by 0.55 eV in PBEsol. Its other charges were started only there, and on another site its levels may differ.", "VASP then ran HSE06 on five of the defect's structures and on the perfect cell, with the atoms held. Those are the states that were stable in r²SCAN or might become so, and the hybrid hasn't tested any other charge. The valence-band top is the perfect cell's highest level, moved by r²SCAN's step from its k-point to the true top, and the gap of 3.8 eV is HSE06's by our DFT code. These values leave out spin–orbit coupling, which hardly changes the ground state's gap.", "The study in r²SCAN has these doubts. The closed shell at a charge of 0 came out unstable beside a stable open one, from whose structure it wasn't started. So a lower form or spin of it may have been missed, and its energy and levels aren't settled. Whether the perfect crystal traps a hole as deeply isn't known. The hybrid ran only on its structures, so a level beside a charge of 0 isn't settled here either.", "As the Fermi level rises through the gap, the defect's charge seems to go from +1 to −2. (+1/−2) isn't settled, and came out 0.76 eV above the valence-band top and 3.08 eV below the conduction-band bottom. It takes more than one electron at once (negative U), and there the charge 0 lies 0.32 eV higher and −1 lies 0.09 eV higher.", "Counting from the valence-band top, the study from r²SCAN's energies, in the same gap, has (+1/−1) unsettled at 0.59 eV; (−1/−2) at 1.01 eV. That study's energy at a charge of −1 isn't plain r²SCAN's, whose self-interaction tends to spread a carrier. The trapped hole's energy is taken from its orbital, as calculated in the same structure without that carrier. Not all of that study's levels are settled.", "At a charge of −2, its 12 nearest O (at first 2.81 to 3.18 Å away) move about 0.1 Å outwards, and its 3 nearest Zn (at first 3.41 Å away) move about 0.2 Å inwards. At a charge of +1, with one unpaired electron and 90% of the atoms' spin on two O, one O atom nearby moves 1.9 Å, and then has 1 O at 1.34 Å.", "At a charge of +1, HSE06 leaves a force of 1.5 eV/Å, net of any in the perfect cell, on an atom, so that state might gain up to some tenths of an eV by relaxing. With self-interaction taken out, the study in r²SCAN traps a hole 1.01 eV from the valence-band top, at a charge of −1. Methods can differ by half an eV or more on such a carrier, even on one structure.", "HSE06 often makes so wide a gap too narrow, by a few tenths of an eV or, in the widest, by over 2 eV, so levels may lie further from one edge or both than is given, and one just inside the true gap may be missed.", "Another form of this crystal is 1 meV per atom lower, so this one may be unstable to a distortion that this supercell can't hold."]}, "run_times": {"this_property": ["Our DFT code, r²SCAN single point (20 atoms, 32 k-points): 9 s on 4 vCPUs (AMD EPYC).", "Our DFT code, HSE06 single point (20 atoms, 32 k-points): 55 s on 16 vCPUs (Intel Xeon).", "Our DFT code, r²SCAN single point with band energies (20 atoms, 64 k-points, bands at 4 k-points): 11 s on 4 vCPUs (AMD EPYC).", "Our DFT code, r²SCAN DFPT Γ-point phonons, permittivity and Born charges with their ground state (20 atoms, 64 k-points, further k-points of its own for the field's response): 51 s on 16 vCPUs (AMD EPYC).", "pydefect, finite-size charge corrections, 37 runs: 2 to 5 s each on 4 vCPUs, summing to 1.7 min.", "Its runs, timed or not, include those on the perfect crystal, and the semilocal search for the defect's structures."]}}